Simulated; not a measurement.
{"formula": "CaLa2F8", "space_group": "C2/m", "property": "lattice thermal conductivity", "of": {"temperature_K": 300}, "method": {"name": "the phonons' Boltzmann equation with three-phonon, four-phonon and isotope scattering, and wave-like tunnelling between branches, on forces from r²SCAN", "program": "The DFT code, phono3py 4.13 and FourPhonon 1.3, with our own scripts for the force constants", "known_error": "In our test of r²SCAN near 300 K on 7 crystals with such strongly damped phonons, it was typically a factor of 1.4 from the measured value, and mostly too low."}, "notes": ["The crystal is taken as perfectly ordered, and any mixing of its elements on one kind of site, as in a solid solution, would usually lower the conductivity, and greatly if their masses differ widely.", "The conductivity is a mean over directions, for the perfect lattice as it is at 0 K, whether or not that survives to this temperature.", "The force constants were fitted to the forces in 128 randomly displaced supercells, with Born charges found by perturbation theory with r²SCAN.", "The strongest bonds set the cubic forces' share, which says little of a loosely held atom.", "The carriers' medians are weighted by the heat that each mode carries, and that of the free path needn't be the product of the other two. These medians follow whichever modes still carry the heat, so more scattering can raise them.", "Branches are counted from the lowest at each wavevector.", "The phonons' mesh has 702 wavevectors, and a listed mode's share of the heat is that of all its equivalent wavevectors together. The modes nearest Γ also stand for the longer waves that the mesh misses, so their shares, and those of the lowest frequencies, depend on the mesh.", "Tunnelling between branches is in the conductivity, and is left out of the shares of the heat and of the medians.", "An element's sites are numbered in the order in which the structure lists them.", "Wavevectors q are in the reciprocal axes of the conventional cell.", "The remaining notes are on the crystal's structure and ground state.", "The gap of a halide in r²SCAN is typically 25 to 35% too narrow, by our tests."], "caution": "Some of these results are doubtful; see the notes after them.", "values": {"conductivity_W_per_m_K": 2.0, "conductivity_by_axis_W_per_m_K": {"a": 1.7, "b": 2.4, "c": 2.0}, "principal_conductivities_W_per_m_K": [1.6, 2.0, 2.4], "isotopically_pure_conductivity_W_per_m_K": 2.0, "conductivity_in_100_nm_grains_W_per_m_K": 1.7, "conductivity_by_axis_within_one_100_nm_grain_W_per_m_K": {"a": 1.5, "b": 2.1, "c": 1.7}, "frequency_below_which_heat_is_carried_in_100_nm_grains_cm-1": {"50%": 62, "90%": 206}, "percent_of_heat_by_the_lowest_three_branches_in_100_nm_grains": 65, "lattice_thermal_diffusivity_mm2_per_s": 0.73, "isochoric_heat_capacity_MJ_per_m3_K": 2.73, "heat_carriers": {"median_free_path_nm": 9.8, "median_speed_km_per_s": 2.6, "median_lifetime_ps": 3.3, "percent_of_heat_capacity_that_carries_half_the_heat": 0.87}, "frequency_below_which_heat_is_carried_cm-1": {"50%": 56, "90%": 186}, "percent_of_heat_by_frequency_cm-1": {"0 to 50": 43, "50 to 100": 31, "100 to 150": 12, "150 to 200": 5, "200 to 250": 3, "250 to 300": 3, "over 300": 3}, "percent_of_heat_by_branch": {"1": 21, "2": 29, "3": 20, "4": 4, "5": 4, "6": 3, "7 to 33": 19}, "modes_that_carry_the_most_heat": [{"branch": 3, "at": "q = (0, 1/13, 0)", "equivalent_wavevectors": 2, "frequency_cm-1": 39, "speed_km_per_s": 6.0, "lifetime_ps": 13, "percent_of_heat": 3.9}, {"branch": 3, "at": "q = (1/3, 1/13, 0)", "equivalent_wavevectors": 4, "frequency_cm-1": 55, "speed_km_per_s": 5.2, "lifetime_ps": 5.4, "percent_of_heat": 2.5}, {"branch": 3, "at": "q = (0, 1/13, 1/9)", "equivalent_wavevectors": 4, "frequency_cm-1": 56, "speed_km_per_s": 5.7, "lifetime_ps": 4.6, "percent_of_heat": 2.3}, {"branch": 1, "at": "q = (0, 0, 1/9)", "equivalent_wavevectors": 2, "frequency_cm-1": 19, "speed_km_per_s": 3.3, "lifetime_ps": 23, "percent_of_heat": 2.3}, {"branch": 2, "at": "q = (0, 1/13, 0)", "equivalent_wavevectors": 2, "frequency_cm-1": 22, "speed_km_per_s": 3.3, "lifetime_ps": 21, "percent_of_heat": 1.9}, {"branch": 3, "at": "q = (0, 0, 1/9)", "equivalent_wavevectors": 2, "frequency_cm-1": 34, "speed_km_per_s": 4.5, "lifetime_ps": 9.8, "percent_of_heat": 1.9}, {"branch": 2, "at": "q = (0, 0, 1/9)", "equivalent_wavevectors": 2, "frequency_cm-1": 24, "speed_km_per_s": 3.3, "lifetime_ps": 18, "percent_of_heat": 1.8}, {"branch": 2, "at": "q = (0, 1/13, 1/9)", "equivalent_wavevectors": 4, "frequency_cm-1": 25, "speed_km_per_s": 3.0, "lifetime_ps": 12, "percent_of_heat": 1.7}], "heat_capacity_weighted_anharmonic_linewidth_percent_of_frequency": 5.6, "cubic_forces_at_classical_thermal_displacements_percent_of_harmonic": 17, "four_phonon_percent_of_heat_carrying_phonons_scattering": 11, "tunnelling_percent_of_conductivity": 25}, "structure": {"cell": {"a": 14.123, "b": 4.007, "c": 5.624, "beta": 111.75}, "sites": [["Ca", "2a", 0, 0, 0], ["La", "4i", 0.3327, 0, 0.3287], ["F", "4i", 0.0959, 0, 0.4321], ["F", "4i", 0.1662, 0, 0.9574], ["F", "4i", 0.2879, 0, 0.6953], ["F", "4i", 0.4791, 0, 0.2151]], "relaxed_in": "r²SCAN", "starting_structure": "a calculated one from the Alexandria database"}, "ground_state": {"method": "r²SCAN", "program": "dft", "energy_above_hull_meV_per_atom": 32, "magnetic_order": "none"}, "notes_on_the_results": {"notes": ["The direction of the lowest principal value lies 13° from the normal to b and c.", "The conductivity would be 12% higher without four-phonon scattering, and unchanged in the relaxation-time approximation.", "Our own correction for the longest sound waves, which phono3py's mesh samples poorly, gives 10% of the conductivity.", "The grains' walls are taken to scatter every phonon. The conductivity in grains includes 0.49 W/(m K) of tunnelling, which was calculated again with the walls' scattering added to the modes' widths. The values by axis within one grain include tunnelling.", "Tunnelling isn't calculated again for the mean values without four-phonon scattering and with one isotope of each element, but is held at 0.49 W/(m K).", "By the fitted force constants, the lowest optical mode at Γ is 65 cm⁻¹, with 88% of its kinetic energy on F (45% on F1 and 30% on F4); and the lowest mode of the waves that double the cell, at q = (0, 0, 1/2), is 49 cm⁻¹, with 77% of its kinetic energy on La and 18% on F. A mode can be low because its atoms are heavy, so these shares needn't show which atom is held most loosely.", "At 300 K its phonons are strongly damped. Heat then also shifts their frequencies, which is left out, and can change the value by a third or more.", "A separate calculation of its harmonic spectrum, by frozen waves, found no imaginary mode at its own wavevectors."]}, "run_times": {"this_property": ["Drawing of randomly displaced supercells: 2 s on 4 vCPUs (AMD EPYC).", "r²SCAN single point, 120 runs: from 10 s (44 atoms, 4 k-points) to 25 s (55 atoms, 6 k-points) on 4 vCPUs, summing to 34 min.", "r²SCAN single point, 12 runs (55 atoms): from 7 s to 12 s (both of those: 2×2×2 k-mesh) on 16 vCPUs (AMD EPYC), summing to 2.0 min.", "r²SCAN DFPT permittivity and Born charges with their ground state (11 atoms, 64 k-points, further k-points of its own for the field's response): 9 s on 16 vCPUs (AMD EPYC).", "phono3py and FourPhonon, phonon Boltzmann transport with three-phonon scattering and randomly sampled four-phonon processes, after a fit of force constants to given forces (11 atoms, 702 three-phonon q-points): 3.9 min on 16 vCPUs (AMD EPYC).", "Together these used 3.9 vCPU-hours."]}}